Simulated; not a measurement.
{"formula": "ScZrRu2", "space_group": "P4/mmm", "property": "relaxed structure and formation energy", "method": {"name": "r²SCAN", "program": "dft", "known_error": "On alloys and other crystals with few anions or none in our tests, it missed measured formation enthalpies by 0.05 eV per atom and volumes by 1.5% on average. Its competing phases and elements may have used any of our builds. Put on one zero, their energies agreed within 0.13 meV per atom in nine of ten, but about one magnetic run in fifty ended in another state."}, "notes": ["A learned potential took the relaxation's first steps, and DFT finished it. No distortion of lower symmetry was looked for, except any that an order of spins or orbitals brings, so the crystal may be unstable against one.", "The hull is built from a list of measured and predicted phases of these elements, in the same method. Most of those were relaxed by a learned potential and then loosely by DFT, which in a few left the potential's cell as it was.", "In our tests the cohesive energies of 22 transition metals missed by 0.4 eV per atom on average, and a compound carries its elements' errors in proportion.", "The states at the Fermi level are averaged over about 0.1 eV.", "The formation energy is relative to hcp Sc (ferromagnetic in r²SCAN, unlike the real metal; the moments lower that metal by about 40 meV per Sc atom), ω-Zr (lower in r²SCAN than its usual form) and hcp Ru."], "caution": "Some of these results are doubtful; see the notes after them.", "structure": {"cell": {"a": 3.23, "c": 6.446}, "sites": [["Sc", "1a", 0, 0, 0], ["Zr", "1b", 0, 0, 0.5], ["Ru", "2h", 0.5, 0.5, 0.2534]], "relaxed_in": "r²SCAN", "before_relaxation": {"source": "a calculated one from the Open Quantum Materials Database", "space_group": "P4/mmm", "cell": {"a": 3.245, "c": 6.476}, "sites": [["Sc", "1a", 0, 0, 0], ["Zr", "1b", 0, 0, 0.5], ["Ru", "2h", 0.5, 0.5, 0.2527]]}}, "values": {"formation_energy_eV_per_atom": -0.703, "energy_above_hull_meV_per_atom": 0, "cohesive_energy_eV_per_atom": 6.28, "band_gap_eV": 0.0, "states_at_fermi_level_per_eV_per_atom": 0.35, "unenhanced_sommerfeld_coefficient_mJ_per_K2_per_mol_of_atoms": 0.83, "density_g_per_cm3": 8.36, "volume_Å3_per_atom": 16.81, "magnetic_order": "none", "dimensions_of_bonding": 3, "is_polar": false, "nearest_neighbours_Å": {"Zr–Ru": 2.78, "Sc–Ru": 2.81}, "neighbours": {"Sc": "8 Ru at 2.81 Å, 2 Zr at 3.22 Å and 4 Sc at 3.23 Å", "Zr": "8 Ru at 2.78 Å, 2 Sc at 3.22 Å and 4 Zr at 3.23 Å", "Ru": "4 Zr at 2.78 Å, 4 Sc at 2.81 Å and 6 Ru (1 at 3.18, 4 at 3.23 and 1 at 3.27 Å)"}, "lowest_mixture_of_other_formulas": [{"formula": "ScZr2Ru3", "space_group": "P-3m1", "share_of_atoms": 0.5, "formation_energy_eV_per_atom": -0.73, "structure_is_from": "Alexandria"}, {"formula": "Sc2ZrRu3", "space_group": "P-3m1", "share_of_atoms": 0.5, "formation_energy_eV_per_atom": -0.662, "structure_is_by_analogy": true}], "energy_above_that_mixture_meV_per_atom": -7}, "notes_on_the_results": {"notes": ["Another structure of this formula, one from the Materials Project in space group Fm-3m, lies 3 meV per atom below the crystal, which counts as a tie, and has nearly the same volume.", "No lower state came from starting with parallel spins."]}, "run_times": {"relaxation_and_ground_state": ["The learned potential PET-MAD, first guess at the structure, which DFT may not use (4 atoms): 11 s on 4 vCPUs (AMD EPYC).", "r²SCAN single point, 4 runs (4 atoms): from 6 s (486 k-points, light settings) to 10 s (486 k-points, spin-polarised, light settings) on 4 vCPUs (Intel Xeon), summing to 34 s.", "r²SCAN relaxation (4 atoms, 512 k-points, 5 steps): 13 s on 4 vCPUs (Intel Xeon).", "r²SCAN relaxation (4 atoms, 3,150 k-points, 5 steps): 14 s on 16 vCPUs (Intel Xeon).", "r²SCAN single point with band energies (4 atoms, 648 k-points, bands at 277 k-points): 12 s on 4 vCPUs (Intel Xeon).", "Together these used 8.4 vCPU-minutes."]}}